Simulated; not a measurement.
{"material": "amorphous Ti₀.₇Ga₀.₃O₁.₈₅ on 4H-SiC", "family": "amorphous insulators on GaN and silicon carbide", "design": {"channel": "4H-SiC", "host": "Ti", "guest": "Ga", "share": 0.3, "nitrogen": 0}, "what": "one cell of amorphous Ti₀.₇Ga₀.₃O₁.₈₅", "formula": "Ga12Ti28O74", "method": "Quenched from the melt with the learned potential PET-MAD, which also gave the vibrations, and relaxed with its cell in r²SCAN (our DFT code). The gap with vibrations is from one snapshot, so its difference from the gap at rest is noisy. A gap is at Γ. It passes over one filled level for every 20 anions, and up to as many empty ones that are spread over fewer than ten atoms. The number of empty levels that are passed over is 2 in r²SCAN, 0 in HSE06, and in dielectric-dependent PBE0 0 at rest and 2 in the snapshot. So those four gaps may not all end on the same level. With no empty level passed over in each, and the same filled ones, the gaps would be 3.29, 4.54, 5.07 and 4.76 eV. Our DFT code is version 0.2.0, and VASP is version 6.6.1, in our patched build r10. PET-MAD gives forces in two ways, as the gradient of its energy and by a quicker direct prediction, which needn't agree with it. This cell was quenched with the gradient, and the glasses in the method's own check against measurements with the direct forces. The optical permittivity is from r²SCAN in VASP.", "check_against_measurements": {"summary": "Barriers for holes were compared with 18 photoemission values from three groups, mostly of simple oxides on GaN. A change of insulator within one group's values was 0.63 eV off, against 1.03 eV for predicting no change, but among the metal oxides alone it was hardly better than predicting no change. Barriers for electrons failed the same check (1.6 eV off, no better than no change), and oxynitrides, the interface's own dipole and the other properties are unchecked.", "properties": {"barrier for holes": {"bar": "missed, with an error in a change of 0.63 eV, where 0.5 was allowed and predicting no change gives 1.03", "least_change_taken_as_resolved": "0.65 eV"}}, "failed": {"barrier for electrons": "an error in a change of 1.63 eV, against a bar of 0.50 and 1.60 for predicting no change"}}, "known_limit": "Against 12 measured cases on GaN and SiC, ten of this method's conduction edges were within about 0.8 eV, as often high as low. MgO's was about 3 eV too low, and that of an oxide of Al and Ti 1.5 eV too high. So a change in the barrier for electrons between insulators was no better than predicting none.", "caveats": ["By our own rule, a cell is partly crystallised if its cations' strongest Bragg peak is over half a perfect crystal's. Glassy ones have 0.15 to 0.4 of it, and some lie between.", "The hybrid's gaps of these glasses can miss those of real films by about 2 eV either way. Silica's is 9.9 eV against a measured 8.9 (Afanas'ev and Stesmans, 2000), and MgO's barriers on GaN are 2.3 eV for holes and 0.1 for electrons, against a measured 1.2 and 2.8 (Supardan and colleagues, 2019)."], "quench_ps": 13.8, "partly_crystallised": false, "density_g_cm3": 3.874, "optical_permittivity_zz": 4.415, "gap_ev": {"r2scan": 3.385, "hse06": 4.536, "dielectric_dependent_pbe0": 5.069, "dielectric_dependent_pbe0_with_vibrations": 4.937}, "cations": {"Ga": {"anions_around": 4.417, "median_bond_angstrom": 1.864}, "Ti": {"anions_around": 5.357, "median_bond_angstrom": 1.925}}, "largest_force_left_ev_angstrom": 0.02, "structure_from_learned_potential": {"lattice_angstrom": [[11.366, 0.0, 0.0], [0.0, 11.366, 0.0], [0.0, 0.0, 11.366]], "sites_fractional": [["O", 0.2586, 0.776, 0.9146], ["O", 0.2257, 0.2965, 0.5868], ["O", 0.9022, 0.0339, 0.9771], ["O", 0.6402, 0.3321, 0.5325], ["Ti", 0.5528, 0.7246, 0.6922], ["Ti", 0.7584, 0.5726, 0.085], ["Ga", 0.9277, 0.0992, 0.6345], ["Ti", 0.9917, 0.802, 0.2302], ["O", 0.2365, 0.7954, 0.4627], ["O", 0.3985, 0.2569, 0.4159], ["O", 0.9532, 0.2462, 0.0917], ["Ti", 0.5505, 0.3791, 0.1212], ["O", 0.7505, 0.8994, 0.1187], ["O", 0.4943, 0.6268, 0.8092], ["O", 0.0284, 0.3902, 0.7079], ["Ti", 0.4507, 0.0092, 0.8651], ["Ga", 0.9631, 0.5048, 0.6147], ["O", 0.5863, 0.5967, 0.5976], ["O", 0.2444, 0.4401, 0.3842], ["Ga", 0.0303, 0.1274, 0.0002], ["O", 0.4014, 0.0653, 0.2129], ["Ti", 0.7592, 0.3576, 0.6339], ["O", 0.105, 0.9577, 0.5338], ["Ti", 0.1371, 0.2853, 0.7246], ["O", 0.1256, 0.6029, 0.9053], ["O", 0.0626, 0.2288, 0.4346], ["Ti", 0.737, 0.0854, 0.4346], ["O", 0.3647, 0.5335, 0.9576], ["O", 0.3402, 0.9772, 0.9768], ["O", 0.2386, 0.112, 0.3659], ["O", 0.1213, 0.2081, 0.8934], ["O", 0.4118, 0.3921, 0.2021], ["O", 0.2917, 0.8538, 0.1691], ["Ti", 0.55, 0.3248, 0.4018], ["O", 0.5852, 0.1429, 0.4014], ["O", 0.5389, 0.3066, 0.9773], ["O", 0.7306, 0.1562, 0.0969], ["O", 0.8221, 0.2171, 0.6532], ["O", 0.8115, 0.208, 0.3338], ["Ti", 0.7643, 0.8395, 0.5111], ["Ti", 0.5102, 0.633, 0.9746], ["Ti", 0.553, 0.2673, 0.8248], ["O", 0.7417, 0.4089, 0.1011], ["Ti", 0.0691, 0.0488, 0.4125], ["O", 0.0926, 0.7258, 0.3233], ["O", 0.9135, 0.8006, 0.5243], ["O", 0.928, 0.7512, 0.8794], ["O", 0.6991, 0.7956, 0.6571], ["Ti", 0.1939, 0.8835, 0.0055], ["O", 0.504, 0.4861, 0.3987], ["Ti", 0.4441, 0.9105, 0.1202], ["Ti", 0.9828, 0.6425, 0.981], ["Ti", 0.3669, 0.4882, 0.7932], ["O", 0.0964, 0.9479, 0.8789], ["O", 0.9003, 0.6521, 0.1234], ["O", 0.7295, 0.9488, 0.369], ["O", 0.6869, 0.6674, 0.1924], ["Ti", 0.7949, 0.2712, 0.1765], ["Ga", 0.7638, 0.51, 0.8382], ["O", 0.6958, 0.3656, 0.7946], ["Ti", 0.2506, 0.1402, 0.1791], ["Ti", 0.2247, 0.2849, 0.4299], ["O", 0.0706, 0.7923, 0.0751], ["Ga", 0.3348, 0.879, 0.5634], ["O", 0.5558, 0.999, 0.0005], ["O", 0.8758, 0.4063, 0.5142], ["O", 0.9302, 0.3927, 0.2654], ["Ti", 0.4236, 0.0921, 0.3735], ["O", 0.2544, 0.3672, 0.824], ["O", 0.164, 0.2758, 0.2349], ["O", 0.4709, 0.3769, 0.7406], ["Ti", 0.9219, 0.9112, 0.8629], ["Ga", 0.1365, 0.9672, 0.71], ["O", 0.654, 0.7414, 0.4197], ["O", 0.6044, 0.113, 0.7927], ["Ga", 0.6653, 0.9671, 0.732], ["O", 0.1207, 0.7923, 0.6833], ["O", 0.2987, 0.9555, 0.701], ["O", 0.3992, 0.1643, 0.8368], ["O", 0.313, 0.2326, 0.0711], ["Ti", 0.5261, 0.6482, 0.459], ["Ga", 0.2803, 0.2357, 0.9195], ["Ti", 0.7243, 0.0092, 0.0159], ["Ga", 0.9257, 0.3047, 0.4028], ["Ga", 0.1946, 0.6954, 0.7878], ["Ti", 0.0781, 0.7621, 0.5208], ["O", 0.6816, 0.6145, 0.9371], ["O", 0.5422, 0.877, 0.2345], ["O", 0.4206, 0.9757, 0.469], ["O", 0.4498, 0.7589, 0.5734], ["Ga", 0.2268, 0.5665, 0.0366], ["O", 0.3956, 0.6684, 0.3545], ["O", 0.0793, 0.1317, 0.6854], ["Ti", 0.0486, 0.3587, 0.1649], ["O", 0.033, 0.9559, 0.2907], ["O", 0.1447, 0.0547, 0.0943], ["O", 0.7516, 0.9313, 0.8664], ["O", 0.5543, 0.534, 0.0976], ["O", 0.9302, 0.96, 0.7149], ["Ga", 0.2593, 0.749, 0.2954], ["O", 0.2758, 0.6076, 0.1858], ["O", 0.9106, 0.072, 0.4763], ["O", 0.5214, 0.8909, 0.7692], ["O", 0.6275, 0.3184, 0.2578], ["Ti", 0.3574, 0.5093, 0.2968], ["O", 0.2822, 0.5864, 0.7073], ["O", 0.4816, 0.7715, 0.0297], ["Ti", 0.6975, 0.8122, 0.2517], ["O", 0.8809, 0.5202, 0.9484], ["O", 0.8541, 0.7882, 0.3019], ["O", 0.8181, 0.5217, 0.688], ["O", 0.0963, 0.4815, 0.0819], ["O", 0.0588, 0.6094, 0.5499], ["O", 0.7216, 0.0006, 0.5818]]}, "structure_after_r2scan": {"lattice_angstrom": [[11.44, 0.006, 0.159], [0.006, 11.167, -0.18], [0.159, -0.18, 11.282]], "sites_fractional": [["O", 0.2594, 0.7862, 0.9075], ["O", 0.2053, 0.3199, 0.5839], ["O", 0.8981, 0.0351, 0.9775], ["O", 0.6308, 0.3493, 0.5304], ["Ti", 0.553, 0.7184, 0.6907], ["Ti", 0.7726, 0.5705, 0.0931], ["Ga", 0.923, 0.1, 0.6248], ["Ti", 0.9881, 0.7953, 0.2351], ["O", 0.2375, 0.782, 0.4634], ["O", 0.3938, 0.2541, 0.4452], ["O", 0.9547, 0.2444, 0.0905], ["Ti", 0.5594, 0.3687, 0.1322], ["O", 0.7576, 0.8929, 0.1183], ["O", 0.5043, 0.6214, 0.8169], ["O", 0.0084, 0.396, 0.7227], ["Ti", 0.4602, 0.0094, 0.874], ["Ga", 0.9548, 0.5127, 0.6255], ["O", 0.5794, 0.5927, 0.59], ["O", 0.2637, 0.4441, 0.3739], ["Ga", 0.0349, 0.1211, 0.9921], ["O", 0.4034, 0.0731, 0.2073], ["Ti", 0.7515, 0.3653, 0.6232], ["O", 0.1118, 0.9583, 0.5273], ["Ti", 0.1256, 0.2962, 0.7257], ["O", 0.1308, 0.6041, 0.8989], ["O", 0.0592, 0.228, 0.4331], ["Ti", 0.7327, 0.0943, 0.4424], ["O", 0.3625, 0.5287, 0.9521], ["O", 0.3445, 0.9806, 0.9871], ["O", 0.2404, 0.1219, 0.3569], ["O", 0.1226, 0.2145, 0.8912], ["O", 0.4375, 0.3414, 0.2403], ["O", 0.2892, 0.8534, 0.1722], ["Ti", 0.5412, 0.3264, 0.398], ["O", 0.5817, 0.147, 0.4016], ["O", 0.5489, 0.3059, 0.9811], ["O", 0.7284, 0.1544, 0.1045], ["O", 0.8068, 0.2117, 0.6058], ["O", 0.818, 0.2046, 0.338], ["Ti", 0.774, 0.8393, 0.4951], ["Ti", 0.5074, 0.6202, 0.9866], ["Ti", 0.5583, 0.2617, 0.8262], ["O", 0.7392, 0.4091, 0.1036], ["Ti", 0.0692, 0.047, 0.4071], ["O", 0.0884, 0.7197, 0.3251], ["O", 0.9174, 0.7928, 0.5284], ["O", 0.9341, 0.7499, 0.8801], ["O", 0.6959, 0.792, 0.6506], ["Ti", 0.1953, 0.8888, 0.0096], ["O", 0.5059, 0.4931, 0.3928], ["Ti", 0.4403, 0.912, 0.1248], ["Ti", 0.9911, 0.646, 0.9823], ["Ti", 0.3749, 0.4901, 0.7853], ["O", 0.0932, 0.9601, 0.885], ["O", 0.9079, 0.6562, 0.1316], ["O", 0.7228, 0.9572, 0.3664], ["O", 0.6788, 0.6638, 0.1862], ["Ti", 0.7977, 0.2708, 0.1846], ["Ga", 0.7643, 0.4988, 0.8467], ["O", 0.7058, 0.3518, 0.7912], ["Ti", 0.2571, 0.1532, 0.1726], ["Ti", 0.226, 0.2938, 0.4275], ["O", 0.0747, 0.7892, 0.0763], ["Ga", 0.3302, 0.878, 0.5614], ["O", 0.5597, 0.9955, 0.0064], ["O", 0.8739, 0.419, 0.5137], ["O", 0.9267, 0.3966, 0.2658], ["Ti", 0.4189, 0.0956, 0.3736], ["O", 0.255, 0.3722, 0.8134], ["O", 0.1616, 0.2864, 0.2354], ["O", 0.4803, 0.3727, 0.742], ["Ti", 0.9209, 0.911, 0.8597], ["Ga", 0.131, 0.9743, 0.708], ["O", 0.6518, 0.7441, 0.4152], ["O", 0.6118, 0.1046, 0.7974], ["Ga", 0.6687, 0.9529, 0.7306], ["O", 0.117, 0.7951, 0.6861], ["O", 0.2916, 0.9622, 0.6975], ["O", 0.4067, 0.1649, 0.8404], ["O", 0.3089, 0.2536, 0.064], ["Ti", 0.5221, 0.6548, 0.4536], ["Ga", 0.2805, 0.2431, 0.91], ["Ti", 0.7266, 0.006, 0.0197], ["Ga", 0.9273, 0.309, 0.4049], ["Ga", 0.1996, 0.6991, 0.7813], ["Ti", 0.0793, 0.756, 0.5224], ["O", 0.6735, 0.5895, 0.9574], ["O", 0.5419, 0.8809, 0.2363], ["O", 0.4096, 0.9715, 0.4572], ["O", 0.4503, 0.7634, 0.5731], ["Ga", 0.2238, 0.5611, 0.0309], ["O", 0.4012, 0.6702, 0.3401], ["O", 0.0696, 0.1404, 0.6819], ["Ti", 0.0464, 0.3614, 0.1623], ["O", 0.0359, 0.9506, 0.281], ["O", 0.1483, 0.0635, 0.0942], ["O", 0.753, 0.9232, 0.8665], ["O", 0.505, 0.5201, 0.1279], ["O", 0.9332, 0.9648, 0.7133], ["Ga", 0.2572, 0.7405, 0.2934], ["O", 0.2741, 0.5985, 0.1811], ["O", 0.9135, 0.051, 0.4681], ["O", 0.519, 0.8873, 0.7747], ["O", 0.6486, 0.3261, 0.2693], ["Ti", 0.3775, 0.5056, 0.2779], ["O", 0.2975, 0.594, 0.7002], ["O", 0.4786, 0.7645, 0.035], ["Ti", 0.6921, 0.816, 0.2503], ["O", 0.8836, 0.5243, 0.9498], ["O", 0.8468, 0.7909, 0.3163], ["O", 0.806, 0.5304, 0.6939], ["O", 0.0876, 0.4868, 0.0756], ["O", 0.0638, 0.602, 0.5572], ["O", 0.7251, 0.9947, 0.5809]]}, "run_times": ["r²SCAN and HSE06 on the channel's crystal in our DFT code (8 atoms): 8 s on 16 vCPUs (Intel Xeon).", "melt and quench of the insulator on the channel with PET-MAD, 10 runs (277 atoms): 732 to 2,500 s each on 16 vCPUs (AMD EPYC, Intel Xeon).", "r²SCAN relaxation of the stack in our DFT code, 10 runs (373 atoms): 135 to 520 s each on 16 vCPUs (AMD EPYC, Intel Xeon).", "melt, quench and vibrations of the glass with PET-MAD, on its energy's gradient, 6 runs (114 atoms): 4,845 to 5,196 s each on 4 vCPUs (AMD EPYC).", "r²SCAN relaxation of the glass in our DFT code, 6 runs (114 atoms): 196 to 610 s each on 16 vCPUs (AMD EPYC).", "levels of the glass in our DFT code, once with HSE06 and twice with dielectric-dependent PBE0, 6 runs (114 atoms): 370 to 831 s each on 16 vCPUs (AMD EPYC, Intel Xeon)."]}